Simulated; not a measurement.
{"formula": "C16H18CuO10", "space_group": "P-1", "property": "electric field gradients and quadrupole couplings", "method": {"name": "r²SCAN+rVV10", "program": "dft", "known_error": "In our tests on 74 crystals, none a known magnet or with a U, 83 quadrupole couplings lay typically 10% from the measured ones, but small ones can be far off, and in four salts with nearly degenerate d orbitals Fe's Mössbauer splittings were mostly 1.6 to 3 times too large."}, "notes": ["The gradients are for atoms at rest. Vzz is the tensor's principal value of largest size. A coupling is the size of eQVzz/h, for the isotope's tabulated quadrupole moment Q (Stone, IAEA, INDC(NDS)-0833, 2021). A site's number counts its element's sites in the structure's order.", "The gradients are those of the magnetic state, whose order, uneven filling of the orbitals or slight distortion can give a site a gradient or an asymmetry that the structure's symmetry forbids. Where it makes a site's atoms differ, the largest is given. An NQR line leaves out the hyperfine field of that order, which would split it.", "Our tests had no ²H. Where water or a CH₃, NH₃ or NH₄ group turns, a measured coupling is an average, and can be far smaller.", "The remaining notes are on the crystal's structure and ground state.", "r²SCAN binds monovalent Cu in oxides too weakly against divalent Cu and the metal, by about 0.1 eV for each Cu atom in our test against measurement. So it makes Cu₂O unstable against CuO and Cu, though the real one is stable.", "Without a U, the gap in r²SCAN+rVV10 of a compound with moments on an open d shell can be several times too narrow.", "r²SCAN+rVV10 can choose the wrong magnetic order, or give one to a crystal that really has none."], "caution": "Some of these results are doubtful; see the notes after them.", "values": {"sites": {"Cu": {"Vzz_1e21_V_per_m2": -9.12, "asymmetry": 0.15, "Vzz_axis": "at 86° to its shortest bond (to O)", "isotope": "63Cu", "quadrupole_coupling_size_MHz": 48.5, "highest_NQR_line_MHz": 24.4}, "H1": {"Vzz_1e21_V_per_m2": 2.8, "asymmetry": 0.04, "isotope": "2H", "quadrupole_coupling_size_MHz": 0.193, "highest_NQR_line_MHz": 0.147}, "H2": {"Vzz_1e21_V_per_m2": 2.92, "asymmetry": 0.06, "isotope": "2H", "quadrupole_coupling_size_MHz": 0.201, "highest_NQR_line_MHz": 0.154}, "H3": {"Vzz_1e21_V_per_m2": 2.82, "asymmetry": 0.07, "isotope": "2H", "quadrupole_coupling_size_MHz": 0.195, "highest_NQR_line_MHz": 0.149}, "H4": {"Vzz_1e21_V_per_m2": 2.77, "asymmetry": 0.05, "isotope": "2H", "quadrupole_coupling_size_MHz": 0.192, "highest_NQR_line_MHz": 0.146}, "H5": {"Vzz_1e21_V_per_m2": 2.38, "asymmetry": 0.05, "isotope": "2H", "quadrupole_coupling_size_MHz": 0.164, "highest_NQR_line_MHz": 0.125}, "H6": {"Vzz_1e21_V_per_m2": 2.8, "asymmetry": 0.15, "isotope": "2H", "quadrupole_coupling_size_MHz": 0.193, "highest_NQR_line_MHz": 0.152}, "H7": {"Vzz_1e21_V_per_m2": 2.79, "asymmetry": 0.13, "isotope": "2H", "quadrupole_coupling_size_MHz": 0.193, "highest_NQR_line_MHz": 0.151}, "H8": {"Vzz_1e21_V_per_m2": 3.01, "asymmetry": 0.12, "isotope": "2H", "quadrupole_coupling_size_MHz": 0.208, "highest_NQR_line_MHz": 0.162}, "H9": {"Vzz_1e21_V_per_m2": 2.92, "asymmetry": 0.12, "isotope": "2H", "quadrupole_coupling_size_MHz": 0.202, "highest_NQR_line_MHz": 0.158}, "C1": {"Vzz_1e21_V_per_m2": 3.61, "asymmetry": 0.39}, "C2": {"Vzz_1e21_V_per_m2": 2.82, "asymmetry": 0.47}, "C3": {"Vzz_1e21_V_per_m2": 3.56, "asymmetry": 0.15}, "C4": {"Vzz_1e21_V_per_m2": 3.39, "asymmetry": 0.12}, "C5": {"Vzz_1e21_V_per_m2": 3.56, "asymmetry": 0.07}, "C6": {"Vzz_1e21_V_per_m2": 3.53, "asymmetry": 0.13}, "C7": {"Vzz_1e21_V_per_m2": 2.64, "asymmetry": 0.34}, "C8": {"Vzz_1e21_V_per_m2": 5.41, "asymmetry": 0.26}, "O1": {"Vzz_1e21_V_per_m2": 9.81, "asymmetry": 0.72, "isotope": "17O", "quadrupole_coupling_size_MHz": 6.07, "highest_NQR_line_MHz": 1.68}, "O2": {"Vzz_1e21_V_per_m2": -12.8, "asymmetry": 0.51, "isotope": "17O", "quadrupole_coupling_size_MHz": 7.92, "highest_NQR_line_MHz": 2.27}, "O3": {"Vzz_1e21_V_per_m2": -11.5, "asymmetry": 0.63, "isotope": "17O", "quadrupole_coupling_size_MHz": 7.1, "highest_NQR_line_MHz": 2.0}, "O4": {"Vzz_1e21_V_per_m2": -16.7, "asymmetry": 0.24, "isotope": "17O", "quadrupole_coupling_size_MHz": 10.3, "highest_NQR_line_MHz": 3.06}, "O5": {"Vzz_1e21_V_per_m2": -11.0, "asymmetry": 0.84, "isotope": "17O", "quadrupole_coupling_size_MHz": 6.81, "highest_NQR_line_MHz": 1.85}}}, "structure": {"cell": {"a": 6.994, "b": 7.291, "c": 9.723, "alpha": 69.09, "beta": 83.21, "gamma": 61.45}, "sites": [["Cu", "1a", 0, 0, 0], ["H", "2i", 0.1902, 0.4924, 0.4393], ["H", "2i", 0.2146, 0.189, 0.1284], ["H", "2i", 0.228, 0.1521, 0.6459], ["H", "2i", 0.2667, 0.8433, 0.3341], ["H", "2i", 0.2765, 0.7852, 0.7365], ["H", "2i", 0.27, 0.4061, 0.9297], ["H", "2i", 0.3051, 0.0935, 0.9098], ["H", "2i", 0.3405, 0.4067, 0.7691], ["H", "2i", 0.4094, 0.8468, 0.0258], ["C", "2i", 0.1576, 0.572, 0.1469], ["C", "2i", 0.2007, 0.3609, 0.2715], ["C", "2i", 0.2051, 0.3511, 0.4171], ["C", "2i", 0.224, 0.1772, 0.2416], ["C", "2i", 0.2285, 0.1603, 0.5322], ["C", "2i", 0.2504, 0.9859, 0.3558], ["C", "2i", 0.2516, 0.9778, 0.5019], ["C", "2i", 0.2785, 0.7777, 0.6245], ["O", "2i", 0.1088, 0.7425, 0.1814], ["O", "2i", 0.1601, 0.5824, 0.0157], ["O", "2i", 0.2914, 0.9544, 0.9472], ["O", "2i", 0.3033, 0.6089, 0.6079], ["O", "2i", 0.3527, 0.3063, 0.8719]], "relaxed_in": "r²SCAN+rVV10", "starting_structure": "a measured one from the Crystallography Open Database"}, "ground_state": {"method": "r²SCAN+rVV10", "program": "dft", "energy_above_hull_meV_per_atom": 171, "magnetic_order": "ferromagnetic", "kind_of_order_is_decided_in_this_method": false}, "notes_on_the_results": {"notes": ["By Löwdin's projections, Cu's d orbitals hold 9.28 electrons, and dxy + dx²−y² − (dxz + dyz)/2 − dz² is −0.61, with z along the axis of Vzz. These counts move charge from anions to cations, so they compare only between sites with like neighbours, and to about 0.03 electron. A positive imbalance makes Vzz more positive, but uneven p orbitals, which aren't counted, often outweigh it.", "Where the asymmetry is near 1, Vzz's sign and axis say little.", "The remaining notes are on the crystal's structure and ground state.", "Its volume ends 8% smaller than in the measured structure from which it began. The calculation leaves out thermal and zero-point expansion.", "The magnetic order is undecided, since the lowest states are too close to rank with confidence."]}, "run_times": {"this_property": ["r²SCAN+rVV10 single point with electric field gradients (45 atoms, 120 k-points, spin-polarised): 58 s on 16 vCPUs (AMD EPYC).", "r²SCAN+rVV10 single point (45 atoms, 120 k-points, spin-polarised): 66 s on 16 vCPUs (AMD EPYC).", "Together these used 33 vCPU-minutes."]}}